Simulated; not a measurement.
{"formula": "LiBeP", "space_group": "P4/nmm", "property": "point defect", "of": {"defect": "Al on Be's site"}, "method": {"name": "r²SCAN supercell at one k-point, searched from several starting structures in PBEsol, corrected for its size, and set against HSE06's band edges", "program": "VASP 6.6.1, with our DFT code for the band edges and the permittivity, and pydefect 0.10.1 for the correction"}, "notes": ["Charges from +1 to −1 were calculated, in a supercell of 60 atoms whose images lie 10.1 Å apart. There, at one mean-value k-point, away from Γ, VASP relaxed eight defect structures with PBEsol, and then, with r²SCAN, the best at each charge that the defect held. A relaxation stops, often at its first step in the second functional, once it is predicted to gain under 4 meV more in the first or 8 meV in the second, and that gain is counted. One that runs out of steps may have up to 50 meV left. The size correction (after Kumagai and Oba) uses a static permittivity of 10.9 to 16.4 by axis.", "Aligned by the mean electrostatic potential, HSE06's valence-band top lies 0.30 eV below r²SCAN's, and its conduction-band bottom 0.07 eV below r²SCAN's, whose gap is 1.53 eV with the supercell's settings. Unless it is said below, a deep level stays put while those edges move, so its depth changes by that edge's shift.", "Only the nearest neighbours are listed, so longer bonds may be left out.", "The remaining notes are on the crystal's structure and ground state.", "The gap in r²SCAN is typically 20 to 30% too narrow, by our tests."], "caution": "Some of these results are doubtful; see the notes after them.", "values": {"host_band_gap_eV": 1.77, "stable_charges": [1, 0], "transition_levels": [{"charges": "+1/0", "above_valence_band_eV": 1.75, "below_conduction_band_eV": 0.02, "kind": "shallow donor"}], "formation_energy_with_fermi_level_at_valence_band_top_eV": {"+1": 0.08, "0": 1.83}, "formation_energy_with_fermi_level_in_mid_gap_eV": 0.96, "growth_for_these_energies": {"favours_the_defect": "most", "chemical_potentials_from_elements_at_0_K_eV": {"Al": -0.34, "Be": 0.0}, "in_equilibrium_with": ["elemental Be", "solid AlP from the Materials Project", "solid Li₃AlP₂ from our own calculations"]}}, "structure": {"origin_choice": 2, "cell": {"a": 3.608, "c": 6.003}, "sites": [["Li", "2c", 0.25, 0.25, 0.3535], ["Be", "2a", 0.75, 0.25, 0], ["P", "2c", 0.25, 0.25, 0.783]], "relaxed_in": "r²SCAN", "starting_structure": "a measured one from the Crystallography Open Database"}, "ground_state": {"method": "r²SCAN", "program": "our DFT code", "energy_above_hull_meV_per_atom": 0, "magnetic_order": "none"}, "notes_on_the_results": {"notes": ["The level (+1/0) is shallow: no deeper state of its electron was found by a search that began in PBEsol, and a hydrogen-like model with a calculated band mass of 0.33 free-electron masses binds it by roughly 0.022 eV.", "At a charge of +1, it has 4 P at 2.31 Å and 4 Be at 2.62 Å, where Be had 4 P at 2.23 Å and 4 Be at 2.55 Å.", "At a charge of −1 the extra electrons spread widely from each of the search's usual starting structures that settled in PBEsol, whose conduction band lies too low. A DX centre isn't ruled out."], "on_the_method": {"known_error": "Twenty donors' levels were 0.15 eV from measured ones on average, but the seven deeper than 0.1 eV were 0.4 off and the worst 1.4; formation energies were 0.5 eV off for Schottky and Frenkel pairs, nearly all in halides, and a like calculation of neutral oxygen vacancies was 0.8 eV off."}}, "run_times": {"this_property": ["Our DFT code, r²SCAN single point (6 atoms, 128 k-points): 7 s on 4 vCPUs (Intel Xeon Platinum 8259CL).", "Our DFT code, HSE06 single point with band energies (6 atoms, 128 k-points, bands at 3 k-points): 17 s on 16 vCPUs (AMD EPYC).", "Our DFT code, r²SCAN single point with band energies (6 atoms, 216 k-points, bands at 4 k-points): 5 s on 4 vCPUs (AMD EPYC).", "Our DFT code, r²SCAN DFPT Γ-point phonons, permittivity and Born charges with their ground state (6 atoms, 192 k-points, 600-point k-mesh for the density and further k-points of its own for the field's response): 35 s on 4 vCPUs (AMD EPYC).", "pydefect, finite-size charge corrections, 7 runs: 2 s each on 4 vCPUs (AMD EPYC), summing to 14 s.", "Its runs, timed or not, include those on the perfect crystal, and any on an element, but not those behind its hull of competing phases."]}}